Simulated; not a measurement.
{"formula": "BaS2", "space_group": "C2/c", "property": "point defect", "of": {"defect": "F on S's site"}, "method": {"name": "HSE06 supercell at one k-point, with the atoms held where r²SCAN+rVV10 left them after a search in PBEsol, and corrected for its size", "program": "VASP 6.6.1, with our DFT code for the band gap and the permittivities, and pydefect 0.10.1 for the correction", "known_error": "Twenty donors' levels were 0.13 eV from measured ones on average, but the eight deeper than 0.1 eV were 0.3 off and the worst 1.2."}, "notes": ["Charges from +1 to −1 were calculated, in a supercell of 48 atoms whose images lie 9.5 Å apart. There, at one mean-value k-point, away from Γ, VASP relaxed twelve defect structures with PBEsol, and then, with r²SCAN+rVV10, the best at each charge that the defect held. A relaxation stops, often at its first step in the second functional, once it is predicted to gain under 4 meV more in the first or 8 meV in the second, and that gain is counted. One that runs out of steps may have up to 50 meV left. The size correction (after Kumagai and Oba) uses a static permittivity of 8.1 to 10.0 by axis.", "Only the nearest neighbours are listed, so longer bonds may be left out.", "The remaining notes are on the crystal's structure and ground state.", "The gap in r²SCAN+rVV10 is typically 20 to 30% too narrow, by our tests."], "caution": "Some of these results are doubtful; see the notes after them.", "values": {"host_band_gap_eV": 2.71, "stable_charges": [1, -1], "transition_levels": [{"charges": "+1/-1", "above_valence_band_eV": 1.09, "below_conduction_band_eV": 1.62}]}, "structure": {"cell": {"a": 9.302, "b": 4.739, "c": 9.03, "beta": 118.32}, "sites": [["Ba", "4e", 0, 0.1437, 0.25], ["S", "8f", 0.1612, 0.353, 0.0221]], "relaxed_in": "r²SCAN+rVV10", "starting_structure": "a measured one from the Crystallography Open Database"}, "ground_state": {"method": "r²SCAN+rVV10", "program": "our DFT code", "energy_above_hull_meV_per_atom": 6, "magnetic_order": "none"}, "notes_on_the_results": {"notes": ["VASP then ran HSE06 on four of the defect's structures and on the perfect cell, with the atoms held. Those are the states that were stable in r²SCAN or might become so, and the hybrid hasn't tested any other charge. The valence-band top is the perfect cell's highest level, moved by r²SCAN's step from its k-point to the true top, and the gap of 2.7 eV is HSE06's by our DFT code.", "As the Fermi level rises through the gap, the defect's charge goes from +1 to −1. (+1/−1) lies 1.09 eV above the valence-band top and 1.62 eV below the conduction-band bottom. It takes more than one electron at once (negative U), and there the charge 0 lies 0.25 eV higher.", "Counting from the valence-band top, the study from r²SCAN+rVV10's energies, in the same gap, has (+1/−1) at 0.93 eV.", "At a charge of +1, it has 3 Ba at 2.68 to 2.70 Å, where S had 1 S at 2.11 Å (of which 1 S is now 3.55 Å away), and lies 1.0 Å off the site, and 2 S atoms have moved 1.0 Å off their sites. At a charge of −1, it has 4 Ba at 2.63 to 2.99 Å and 2 S at 2.82 to 3.17 Å, where S had 1 S at 2.11 Å (of which 1 S is now 3.25 Å away), and lies 1.7 Å off the site.", "HSE06 often makes so wide a gap too narrow, by a few tenths of an eV or, in the widest, by over 2 eV, so levels may lie further from one edge or both than is given, and one just inside the true gap may be missed.", "The remaining notes are on the crystal's structure and ground state.", "Learned potentials relaxed some other structures of this formula and put them higher, and DFT didn't calculate them, so one may still be lower."]}, "run_times": {"this_property": ["Our DFT code, r²SCAN single point, 2 runs (6 atoms): 5 s (64 k-points) and 9 s (240 k-points) on 4 vCPUs (AMD EPYC).", "Our DFT code, r²SCAN single point with band energies, 3 runs (6 atoms): from 6 s (64 k-points, bands at 20 k-points) to 10 s (64 k-points, bands at 103 k-points) on 4 vCPUs (AMD EPYC), summing to 23 s.", "Our DFT code, HSE06 single point with band energies (6 atoms, 64 k-points, bands at 2 k-points): 34 s on 16 vCPUs (AMD EPYC).", "Our DFT code, r²SCAN DFPT Γ-point phonons, permittivity and Born charges with their ground state (6 atoms, 98 k-points, further k-points of its own for the field's response): 12 s on 16 vCPUs (AMD EPYC).", "pydefect, finite-size charge corrections, 22 runs: 2 to 3 s each on 4 vCPUs (AMD EPYC), summing to 48 s.", "Its runs, timed or not, include those on the perfect crystal, and the semilocal search for the defect's structures."]}}